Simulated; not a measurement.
{"formula": "Ba5Ta2O10", "space_group": "Cmc2_1", "property": "spin–orbit splittings at the band edges", "method": {"name": "r²SCAN with spin–orbit coupling", "program": "dft", "known_error": "In our tests on 11 semiconductors with no atom heavier than tellurium, r²SCAN's split-off energies were typically 5% under the measured ones (in Carrier and Wei, arXiv:cond-mat/0403409), while its gaps are usually too narrow, and its spin splittings have had only one test against measurement (Sakano et al., arXiv:1205.3005)."}, "notes": ["The bands, and so the gap, were made self-consistent with spin–orbit coupling, with no atom moved.", "Coordinates of k are in the reciprocal axes of the conventional cell.", "The remaining notes are on the crystal's structure and ground state.", "In a wide-gap oxide of Ti, V, Nb, Ta, Mo or W, the gap in r²SCAN is typically 0 to 15% below the measured edge of absorption, by our tests."], "structure": {"cell": {"a": 6.058, "b": 10.594, "c": 18.192}, "sites": [["Ba", "4a", 0, -0.0014, 0], ["Ba", "4a", 0, 0.0067, 0.2686], ["Ba", "4a", 0, 0.3138, 0.1122], ["Ba", "4a", 0, 0.3256, 0.8854], ["Ba", "4a", 0, 0.3442, 0.6567], ["Ta", "4a", 0, 0.3328, 0.4637], ["Ta", "4a", 0, 0.3434, 0.3033], ["O", "4a", 0, 0.0718, 0.1334], ["O", "4a", 0, 0.1941, 0.3734], ["O", "4a", 0, 0.475, 0.5259], ["O", "4a", 0, 0.4863, 0.7651], ["O", "8b", 0.2198, 0.4078, 0.3882], ["O", "8b", 0.2299, 0.2368, 0.5094], ["O", "8b", 0.2389, 0.2851, 0.2451]], "relaxed_in": "r²SCAN", "starting_structure": "a guess, made by putting other elements into another crystal's structure, and relaxing or resizing it with learned potentials"}, "values": {"r²SCAN_gap_without_the_coupling_eV": 3.44, "r²SCAN_gap_with_the_coupling_eV": 3.43, "valence_top_at": "near k = (0.22, 1, 0)", "conduction_bottom_at": "Γ", "valence_spin_splitting_meV": 4, "conduction_spin_splitting_meV": 0, "conduction_spin_splitting_coefficient_α_eV_Å": 0.08}, "ground_state": {"method": "r²SCAN", "program": "dft", "energy_above_hull_meV_per_atom": 5, "magnetic_order": "none"}, "notes_on_the_results": {"notes": ["Without the coupling, neither edge is a threefold level that lies clear of the other bands, so no split-off energy is given.", "Spins at the valence edge: the band's two branches lie 4.4 meV apart. The edge is a valley away from the k-points at which time reversal makes them meet, so it has no linear coefficient.", "Spins at the conduction edge: the band's two branches lie within 1 meV of each other. Near Γ they part by 2αk, with a linear coefficient α of 0.08 eV Å across [0 0 1] and next to nothing along it. The spins turn the opposite way to k as k goes round the point, in Dresselhaus's pattern. Their component along any one axis makes up at most 54% of their squared length, with each direction of k weighted by its splitting squared. Rashba's pattern makes up 0% of the spins' squared length, with the same weights."]}, "run_times": {"this_property": ["r²SCAN+SOC single point with band energies (34 atoms, 24 k-points, with a search for the band edges over many further k-points): 3.5 min on 16 vCPUs (AMD EPYC)."]}}